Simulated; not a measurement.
{"formula": "CsZnF4", "space_group": "C2/c", "property": "effective masses", "method": {"name": "r²SCAN without spin–orbit coupling or phonons, as the bare bands' conductivity masses, averaged over each edge's carriers at 300 K", "program": "The DFT code and BoltzTraP2 26.3.1", "known_error": "We have no test on magnets, whose masses depend strongly on the functional."}, "notes": ["A carrier's mass is the harmonic mean over directions.", "The distance to the next band is the least at one k-point, among the states within 0.1 eV of the edge.", "The moments are held in their order, which a real crystal may have lost at 300 K. Another order, even of nearly the same energy, can halve or double a heavy mass.", "The remaining notes are on the crystal's structure and ground state.", "r²SCAN can choose the wrong magnetic order, or give one to a crystal that really has none."], "caution": "Some of these results are doubtful; see the notes after them.", "values": {"electron_mass_mₑ": 2.4, "electron_masses_by_direction_mₑ": {"along c": 1.6, "along b": 1.6, "normal to the bc plane": 46}, "electron_density_of_states_mass_mₑ": 11, "effective_density_of_conduction_states_at_300_K_per_cm3": 9e+20, "distance_to_the_next_conduction_band_of_its_spin_eV": 0.0, "hole_mass_mₑ": 2.9, "hole_masses_by_direction_mₑ": {"normal to the bc plane": 2.3, "along b": 3.1, "along c": 3.3}, "hole_density_of_states_mass_mₑ": 9.0, "effective_density_of_valence_states_at_300_K_per_cm3": 6.8e+20, "distance_to_the_next_valence_band_of_its_spin_eV": 0.0}, "structure": {"cell": {"a": 13.642, "b": 5.638, "c": 5.552, "beta": 113.27}, "sites": [["Cs", "4e", 0, 0.238, 0.25], ["Zn", "4c", 0.25, 0.25, 0], ["F", "8f", 0.1039, 0.2769, 0.8488], ["F", "8f", 0.2368, 0.0449, 0.2546]], "relaxed_in": "r²SCAN", "starting_structure": "a calculated one from the Alexandria database"}, "ground_state": {"method": "r²SCAN", "program": "dft", "energy_above_hull_meV_per_atom": 17, "magnetic_order": "antiferromagnetic"}, "notes_on_the_results": {"notes": ["Two bands of one spin meet at the valence top, to within 5 meV.", "The gap of these bands, 0.70 eV, is well under HSE06's, 1.85, so their edges may be other states than the real ones, or have other shapes.", "The magnetic cell is twice as large as the crystal's primitive cell. That folds the bands, so the next band can be the same one, brought from another wavevector.", "The remaining notes are on the crystal's structure and ground state.", "Where a spin is spread over several atoms, as here, the gap in r²SCAN was typically about half of HSE06's in our tests."]}, "run_times": {"this_property": ["r²SCAN single point with band energies, 7 runs (24 atoms, 100 k-points, spin-polarised): from 16 s (bands at 2 k-points) to 64 s (bands at 267 k-points) on 16 vCPUs, summing to 5.2 min.", "BoltzTraP2, band interpolation and Boltzmann transport (24 atoms, 20 bands, 787 irreducible k-points): 30 s on 4 vCPUs (AMD EPYC).", "Together these used 85 vCPU-minutes."]}}